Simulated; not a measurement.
{"formula": "BaSc(BO3)2", "space_group": "C2/c", "property": "orbital make-up of the electronic states", "method": {"name": "r²SCAN, with Löwdin's projections of the states", "program": "our DFT code", "known_error": "In our tests on 61 crystals, our DFT code and VASP agreed within 0.05 eV on a centre and 1 point on a share nine times in ten, but another choice of orbitals often changes a share by 10 to 60% of itself, and typically moves a centre by 0.1 eV, or by 0.3 for an early metal's d and 0.7 for a metal's p."}, "notes": ["Our DFT code projects the states on free atoms' orbitals, made orthogonal by Löwdin's method, and our own script averages over energy, so counts and shares are approximate.", "A shell's centre is the mean energy of the middle 80% of its filled states, over all its element's atoms, and its marks are the means around their 10% and 90% points. Its count includes its share of the bonds, so a formally empty shell has one too.", "What a shell has below the lowest energy that is counted, as in the 2s bands of N, O and F, is left out, so its count can be short.", "Energies are from the valence-band top, and states are counted down to −12 eV, or −17 for Ba 5p. A shell may have gaps between its marks, so its centre is a mean and needn't be a level. Weight in a distant band can pull a mark far out, and the centre too.", "The shares of the highest filled and the lowest empty state are means over any states that are degenerate with them. Those within 0.3 eV can differ, since a flatter band nearby can outweigh that state.", "The rest of the states lies in shells that aren't named, such as most elements' outer s, or in no orbital, as between the atoms. Most metals' empty p shells aren't projected on, so their neighbours' counts and shares take in part of that weight.", "The empty d shell of Ba is projected on for the shares, and not for the counts.", "The d shells of Ba and Sc are wide enough to take in part of the neighbours' states, so their weight in the filled states can be too high.", "These states are calculated without spin–orbit coupling, which would split Ba 5p.", "The remaining notes are on the crystal's structure and ground state.", "By the formula's charges, its anions' p bands have holes, which r²SCAN tends to spread too far. A real crystal would probably trap those, on single anions or between two, and so have a wider gap.", "r²SCAN can choose the wrong magnetic order, or give one to a crystal that really has none."], "values": {"filled_shells": {"Ba 5p": {"electrons_per_atom": 5.9, "centre_eV": -10.34, "lower_mark_eV": -10.5, "upper_mark_eV": -9.1}, "Sc 3d": {"electrons_per_atom": 1.1, "centre_eV": -3.06, "lower_mark_eV": -5.5, "upper_mark_eV": -1.0}, "B 2p": {"electrons_per_atom": 1.0, "centre_eV": -4.0, "lower_mark_eV": -4.9, "upper_mark_eV": -3.0}, "O 2p": {"electrons_per_atom": 4.9, "centre_eV": -2.49, "lower_mark_eV": -5.3, "upper_mark_eV": -0.6}}, "shares_within_0.3_eV_of_the_valence_band_top_percent": {"O 2p": 94, "Sc 3d": 3, "Ba 5d": 1, "the rest": 2}, "shares_within_0.3_eV_of_the_conduction_band_bottom_percent": {"O 2p": 95, "Ba 5d": 2, "Sc 3d": 1, "the rest": 1}, "shares_of_the_highest_filled_state_percent": {"O 2p": 95, "Sc 3d": 3, "the rest": 2}, "shares_of_the_lowest_empty_state_percent": {"O 2p": 92, "Ba 5d": 5, "Sc 3d": 1, "B 2p": 1, "the rest": 1}, "other_spins_edge_below_the_valence_band_top_eV": 0.26, "other_spins_edge_above_the_conduction_band_bottom_eV": 5.21, "top_and_bottom_have_opposite_spins": false}, "structure": {"cell": {"a": 8.556, "b": 9.672, "c": 6.824, "beta": 108.71}, "sites": [["Ba", "4e", 0, 0.1201, 0.25], ["Sc", "4e", 0, 0.6875, 0.25], ["B", "8f", 0.2108, 0.4109, 0.2061], ["O", "8f", 0.0971, 0.3289, 0.0693], ["O", "8f", 0.1389, 0.1421, 0.6819], ["O", "8f", 0.1789, 0.4527, 0.7274]], "relaxed_in": "r²SCAN", "starting_structure": "a calculated one from the Alexandria database"}, "ground_state": {"method": "r²SCAN", "program": "our DFT code", "energy_above_hull_meV_per_atom": 110, "magnetic_order": "ferromagnetic", "kind_of_order_is_decided_in_this_method": false}, "notes_on_the_results": {"notes": ["The highest energy at which Ba 5p holds most of the states is −10.20 eV, and the next band begins 3.95 eV above that."]}, "run_times": {"this_property": ["Our DFT code, r²SCAN single point with density of states, 2 runs (20 atoms, 5×5×5 k-mesh, 9×9×9 k-mesh for the density of states, spin-polarised): 70 to 97 s each on 16 vCPUs (AMD EPYC).", "Of these, the runs added for the analysis of the shells (methods run: r²SCAN) used 19 vCPU-minutes.", "Of these, the runs added for the analysis of the band edges (methods run: r²SCAN) used 26 vCPU-minutes.", "A calculation may also rest on runs that weren't added for it."]}}